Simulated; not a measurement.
{"formula": "Y3Rh8Cu", "space_group": "R3m", "property": "orbital make-up of the electronic states", "method": {"name": "r²SCAN, with Löwdin's projections of the states", "program": "our DFT code", "known_error": "In our tests on 61 crystals, our DFT code and VASP agreed within 0.05 eV on a centre and 1 point on a share nine times in ten, but another choice of orbitals often changes a share by 10 to 60% of itself, and typically moves a centre by 0.1 eV, or by 0.3 for an early metal's d and 0.7 for a metal's p."}, "notes": ["Our DFT code projects the states on free atoms' orbitals, made orthogonal by Löwdin's method, and our own script averages over energy, so counts and shares are approximate.", "A shell's centre is the mean energy of the middle 80% of its filled states, over all its element's atoms, and its marks are the means around their 10% and 90% points. Its count includes its share of the bonds, so a formally empty shell has one too.", "Energies are from the Fermi level, and states are counted down to −12 eV, or −17 for Y 4d. A shell may have gaps between its marks, so its centre is a mean and needn't be a level. Weight in a distant band can pull a mark far out, and the centre too.", "Densities of states are of both spins, and are converged to about 5%, except beside narrow peaks and in dips. Those at the Fermi level are averaged over about 0.1 eV, so beside a steep edge they take in its tail.", "The rest of the states lies in shells that aren't named, such as most elements' outer s, or in no orbital, as between the atoms. Most metals' empty p shells aren't projected on, so their neighbours' counts and shares take in part of that weight.", "The d shell of Y is wide enough to take in part of the neighbours' states, so its weight in the filled states and at the Fermi level can be too high."], "values": {"filled_shells": {"Y 4d": {"electrons_per_atom": 2.0, "centre_eV": -2.49, "lower_mark_eV": -4.4, "upper_mark_eV": -0.8}, "Rh 4d": {"electrons_per_atom": 8.3, "centre_eV": -2.48, "lower_mark_eV": -4.4, "upper_mark_eV": -0.5}, "Cu 3d": {"electrons_per_atom": 9.8, "centre_eV": -2.14, "lower_mark_eV": -3.2, "upper_mark_eV": -1.1}}, "states_at_the_fermi_level_per_eV_per_atom": 0.65, "mean_states_per_eV_per_atom_in_ranges_from_the_fermi_level": {"−1.5 to 0 eV": 1.43, "−0.3 to 0 eV": 1.05, "0 to 0.3 eV": 0.55, "0 to 1.5 eV": 0.61}, "shares_at_the_fermi_level_percent": {"Rh 4d": 82, "Y 4d": 8, "Cu 3d": 2, "the rest": 8}, "states_at_the_fermi_level_per_eV_per_atom_of_its_element": {"Y 4d": 0.21, "Rh 4d": 0.8, "Cu 3d": 0.12}}, "structure": {"cell": {"a": 5.246, "c": 25.623}, "sites": [["Y", "3a", 0, 0, 0], ["Y", "3a", 0, 0, 0.1302], ["Y", "3a", 0, 0, 0.5168], ["Rh", "3a", 0, 0, 0.3176], ["Rh", "3a", 0, 0, 0.8179], ["Rh", "9b", 0.1669, 0.8331, 0.4006], ["Rh", "9b", 0.167, 0.833, 0.9022], ["Cu", "3a", 0, 0, 0.6434]], "relaxed_in": "r²SCAN", "starting_structure": "a calculated one from the Alexandria database"}, "ground_state": {"method": "r²SCAN", "program": "our DFT code", "energy_above_hull_meV_per_atom": 58, "magnetic_order": "none"}, "notes_on_the_results": {"notes": ["Within 1.5 eV of the Fermi level the density of states, per eV and atom and averaged over about 0.1 eV, is highest (2.09) at −0.75 eV. Within 1.5 eV of the Fermi level it is lowest (0.52) at +1.20 eV."]}, "run_times": {"this_property": ["Our DFT code, r²SCAN single point with density of states (12 atoms, 8×8×8 k-mesh, 15×15×15 k-mesh for the density of states): 74 s on 16 vCPUs (AMD EPYC)."]}}